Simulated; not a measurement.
{"formula": "Sr2InNbO6", "space_group": "P2_1/c", "property": "point defect", "of": {"defect": "Dy on Sr's site"}, "method": {"name": "HSE06 supercell at one k-point, with the atoms held where r²SCAN left them after a search in PBEsol, and corrected for its size, with the 4f electrons of Dy held in the core, as many as Dy³⁺ has", "program": "VASP 6.6.1, with our DFT code for the band gap and the permittivities, and pydefect 0.10.1 for the correction", "known_error": "This sort of defect wasn't checked systematically, but donors' levels deeper than 0.1 eV were 0.3 eV from measured ones on average, and anion vacancies' 0.5 eV; any level at which the 4f shell of Dy gains or loses an electron is missing, and so is any charge that needs one."}, "notes": ["Charges from +1 to −3 were calculated, in a supercell of 80 atoms whose images lie 11.5 Å apart. There, at one mean-value k-point, away from Γ, VASP relaxed 19 defect structures with PBEsol, and then, with r²SCAN, the best at each charge that the defect held. A relaxation stops, often at its first step in the second functional, once it is predicted to gain under 4 meV more in the first or 8 meV in the second, and that gain is counted. One that runs out of steps may have up to 50 meV left. The size correction (after Kumagai and Oba) uses a static permittivity of 23 to 26 by axis.", "The 4f electrons of Dy are held in the core, so any band edge, level or trapping that they would bring is left out.", "Only the nearest neighbours are listed, so longer bonds may be left out.", "In such a compound of Nb, HSE06's gap may be too wide as well as too narrow, and the levels' depths err with it.", "The remaining notes are on the crystal's structure and ground state.", "In a wide-gap oxide of Ti, V, Nb, Ta, Mo or W, the gap in r²SCAN is typically 0 to 15% below the measured edge of absorption, by our tests."], "caution": "Some of these results are doubtful; see the notes after them.", "structure": {"cell": {"a": 5.734, "b": 5.769, "c": 9.947, "beta": 125.29}, "sites": [["Sr", "4e", 0.2435, 0.0303, 0.7496], ["In", "2a", 0, 0, 0], ["Nb", "2d", 0.5, 0, 0.5], ["O", "4e", 0.1909, 0.206, 0.4646], ["O", "4e", 0.2579, 0.7257, 0.4623], ["O", "4e", 0.33, 0.0162, 0.2605]], "relaxed_in": "r²SCAN", "starting_structure": "a measured one from the Crystallography Open Database"}, "values": {"host_band_gap_eV": 5.28, "stable_charges": null, "transition_levels": [{"charges": "+1/0", "above_valence_band_eV": 4.44, "below_conduction_band_eV": 0.84}, {"charges": "0/-3", "above_valence_band_eV": null, "below_conduction_band_eV": null}]}, "ground_state": {"method": "r²SCAN", "program": "our DFT code", "energy_above_hull_meV_per_atom": 0, "magnetic_order": "none"}, "notes_on_the_results": {"notes": ["VASP then ran HSE06 on five of the defect's structures and on the perfect cell, with the atoms held. Those are the states that were stable in r²SCAN or might become so, and the hybrid hasn't tested any other charge. The valence-band top is the perfect cell's highest level, moved by r²SCAN's step from its k-point to the true top, and the gap of 5.3 eV is HSE06's by our DFT code.", "As the Fermi level rises through the gap, the defect's charge seems to go from +1 to 0, then −3. (+1/0) lies 4.44 eV above the valence-band top and 0.84 eV below the conduction-band bottom. (0/−3) isn't settled: at a charge of −2, its hole might trap itself in so polar a crystal, and no distortion that would trap it was calculated. Whatever that state's energy, the charges −1 and −3 cross 5.01 eV above the valence-band top and 0.26 eV below the conduction-band bottom. The charge of 0 may not be stable at all, since the state at a charge of −2 may lie lower.", "Counting from the valence-band top, the study from r²SCAN's energies, in the same gap, has (+1/0) at 4.32 eV; (0/−3) unsettled at 5.15 eV. That study's energy at a charge of 0 isn't plain r²SCAN's, whose self-interaction tends to spread a carrier. The trapped electron's energy is taken from its orbital, as calculated in the same structure without that carrier.", "At a charge of +1, it has 8 O at 2.32 to 2.81 Å, where Sr had 8 O at 2.52 to 2.86 Å. At a charge of 0, with one unpaired electron and 85% of the atoms' spin on one Nb, it has 8 O at 2.32 to 2.92 Å, where Sr had 8 O at 2.52 to 2.86 Å. At a charge of −3, it has 8 O at 2.20 to 2.98 Å, where Sr had 8 O at 2.52 to 2.86 Å, and lies 0.3 Å off the site, and one O atom has moved 0.7 Å towards the defect's site.", "With self-interaction taken out, the study in r²SCAN traps an electron 0.95 eV from the conduction-band bottom, at a charge of 0. Methods can differ by half an eV or more on such a carrier, even on one structure.", "These further numbers aren't settled. By HSE06's own states, at +1, 0, −1 and −3, (0/−3) lies 0.18 eV below the conduction-band bottom.", "The remaining notes are on the crystal's structure and ground state.", "Learned potentials relaxed some other structures of this formula and put them higher, and DFT didn't calculate them, so one may still be lower."]}, "run_times": {"this_property": ["Our DFT code, r²SCAN single point (20 atoms, 36 k-points): 15 s on 4 vCPUs (AMD EPYC).", "Our DFT code, HSE06 single point with band energies (20 atoms, 24 k-points, bands at 5 k-points): 77 s on 16 vCPUs (AMD EPYC).", "Our DFT code, r²SCAN single point with band energies (20 atoms, 64 k-points, bands at 4 k-points): 15 s on 4 vCPUs (AMD EPYC).", "Our DFT code, r²SCAN DFPT Γ-point phonons, permittivity and Born charges with their ground state (20 atoms, 36 k-points, further k-points of its own for the field's response): 1.8 min on 16 vCPUs (Intel Xeon).", "pydefect, finite-size charge corrections, 29 runs: 2 to 4 s each on 4 vCPUs, summing to 86 s.", "Its runs, timed or not, include those on the perfect crystal, and the semilocal search for the defect's structures."]}}